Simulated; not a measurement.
{"formula": "BaAgSb", "space_group": "P6_3/mmc", "property": "point defect", "of": {"defect": "C on Sb's site"}, "method": {"name": "HSE06 supercell at one k-point, with the atoms held where r²SCAN+rVV10 left them after a search in PBEsol, and corrected for its size", "program": "VASP 6.6.1, with our DFT code for the band gap and the permittivities, and pydefect 0.10.1 for the correction", "known_error": "Only two deep acceptors' levels were checked, which were 0.06 and 0.13 eV deeper than measured."}, "notes": ["Charges from +1 to −1 were calculated, in a supercell of 48 atoms whose images lie 9.7 Å apart. There, at one mean-value k-point, away from Γ, VASP relaxed ten defect structures with PBEsol, and then, with r²SCAN+rVV10, the best at each charge that the defect held. A relaxation stops, often at its first step in the second functional, once it is predicted to gain under 4 meV more in the first or 8 meV in the second, and that gain is counted. One that runs out of steps may have up to 50 meV left. The size correction (after Kumagai and Oba) uses a static permittivity of 19 to 20 by axis.", "Only the nearest neighbours are listed, so longer bonds may be left out.", "A shallow level's depth isn't the hybrid's own, since the model takes its mass and permittivity from the study in r²SCAN.", "The remaining notes are on the crystal's structure and ground state.", "With spin–orbit coupling a gap in r²SCAN+rVV10 is usually too narrow, so it needn't be nearer the real one than the gap without."], "caution": "The crystal's structure or ground state is in some doubt; see the notes after the results.", "values": {"host_band_gap_eV": 0.51, "stable_charges": [0, -1], "transition_levels": [{"charges": "0/-1", "above_valence_band_eV": 0.0, "below_conduction_band_eV": 0.51, "kind": "shallow acceptor"}]}, "structure": {"cell": {"a": 4.843, "c": 9.202}, "sites": [["Ba", "2a", 0, 0, 0], ["Ag", "2c", "1/3", "2/3", 0.25], ["Sb", "2d", "1/3", "2/3", 0.75]], "relaxed_in": "r²SCAN+rVV10", "starting_structure": "a calculated one from the Materials Project"}, "ground_state": {"method": "r²SCAN+rVV10", "program": "our DFT code", "energy_above_hull_meV_per_atom": 0, "magnetic_order": "none"}, "notes_on_the_results": {"notes": ["VASP then ran HSE06 on two of the defect's structures and on the perfect cell, with the atoms held. Those are the states that were stable in r²SCAN or might become so, and the hybrid hasn't tested any other charge. The valence-band top is the perfect cell's highest level, moved by r²SCAN's step from its k-point to the true top, and the gap of 0.5 eV is HSE06's by our DFT code. These values leave out spin–orbit coupling, which narrows the ground state's gap by 0.16 eV.", "As the Fermi level rises through the gap, the defect's charge goes from 0 to −1. (0/−1) is shallow: no deeper state of its hole was found, and a hydrogen-like model with a calculated band mass of 0.16 free-electron masses binds it by under 0.01 eV. No positive state was found to be stable in the gap.", "Counting from the valence-band top, the study from r²SCAN+rVV10's energies, in the same gap, has (0/−1) shallow, under 0.01 eV from the valence-band top by a hydrogen-like model.", "At a charge of −1, it has 3 Ag at 2.24 Å and 4 Ba at 3.08 to 3.81 Å, where Sb had 3 Ag at 2.80 Å and 6 Ba at 3.62 Å (of which 2 Ba are now 3.94 to 3.97 Å away), and lies 0.5 Å off the site.", "The remaining notes are on the crystal's structure and ground state.", "In r²SCAN+rVV10, a gap as narrow as this crystal's is often half the real one, or less."]}, "run_times": {"this_property": ["Our DFT code, r²SCAN single point, 2 runs (6 atoms): 6 s (75 k-points) and 8 s (256 k-points) on 4 vCPUs (AMD EPYC).", "Our DFT code, r²SCAN single point with band energies, 4 runs (6 atoms): from 5 s (144 k-points, bands at 4 k-points) to 11 s (196 k-points, bands at 84 k-points) on 4 vCPUs (AMD EPYC), summing to 30 s.", "Our DFT code, HSE06 single point (6 atoms, 108 k-points): 20 s on 16 vCPUs (AMD EPYC).", "Our DFT code, r²SCAN DFPT Γ-point phonons, permittivity and Born charges with their ground state (6 atoms, 196 k-points, 726-point k-mesh for the density and further k-points of its own for the field's response): 65 s on 16 vCPUs (AMD EPYC).", "pydefect, finite-size charge corrections, 16 runs: 2 to 5 s each on 4 vCPUs, summing to 45 s.", "Its runs, timed or not, include those on the perfect crystal, and the semilocal search for the defect's structures."]}}